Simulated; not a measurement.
{"formula": "Nb4BSe5", "space_group": "C2/m", "property": "Bader charges", "method": {"name": "r²SCAN, with Bader's analysis of the density", "program": "our DFT code", "known_error": "In our tests on over 100 crystals, our DFT code's and VASP's mean charges of an element differed by 0.01 e in the median, and by about 0.3 e at most, in perchlorates, where our DFT code's match a calculation with all the electrons."}, "notes": ["Sites are numbered by element in the order of the structure's list, and are given only where an element's atoms differ by 0.05 e or more.", "A Bader charge is not an oxidation state: in a salt it's usually smaller, and in an alloy it also counts how the atoms share the space.", "Our own script averages the atoms' charges, and gives any maximum of the density on a bond between two like atoms of a non-metal or metalloid to those atoms.", "Electrons between the atoms, as in an electride, count as an atom's unless the density has a maximum there."], "values": {"mean_charges_e": {"Nb": 1.49, "B": -1.71, "Se": -0.85}, "charges_of_unlike_sites_e": {"Se1": -0.94, "Se2": -0.88, "Se3": -0.78}, "mean_basin_volumes_Å3": {"Nb": 13.4, "B": 12.7, "Se": 26.2}}, "structure": {"cell": {"a": 16.023, "b": 3.481, "c": 7.26, "beta": 102.91}, "sites": [["Nb", "4i", 0.1391, 0, 0.0711], ["Nb", "4i", 0.4986, 0, 0.2081], ["B", "2a", 0, 0, 0], ["Se", "2c", 0, 0, 0.5], ["Se", "4i", 0.3291, 0, 0.1705], ["Se", "4i", 0.3376, 0, 0.6617]], "relaxed_in": "r²SCAN", "starting_structure": "a calculated one from the Alexandria database"}, "ground_state": {"method": "r²SCAN", "program": "our DFT code", "energy_above_hull_meV_per_atom": 33, "magnetic_order": "none"}, "run_times": {"this_property": ["Our DFT code, r²SCAN single point with Bader charges (10 atoms, 540 k-points): 15 s on 16 vCPUs (AMD EPYC)."]}}